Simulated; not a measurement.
{"formula": "Ag2Cr2VS6", "space_group": "C2/m", "property": "magnetic ordering temperature, exchange couplings and magnons", "method": {"name": "r²SCAN linear response, with a classical Monte Carlo", "program": "The DFT code and UppASD 6.0.2"}, "notes": ["These values belong to the calculated collinear order, which may well not be the real one, and another order would have others.", "The spins are turned slightly, with all the electrons free to relax, and the energy is mapped on E = −Σ J e·e over pairs of unit vectors, so a positive J favours parallel spins.", "The model leaves out anisotropy, which can hold a collinear order against a small gain.", "The Curie–Weiss temperature is much rougher than an ordering temperature, and can have the wrong sign where couplings compete.", "A coupling's neighbours are the number of such pairs that an atom of its first site has, on average.", "The remaining notes are on the crystal's structure and ground state.", "r²SCAN can choose the wrong magnetic order, or give one to a crystal that really has none."], "caution": "Some of these results are doubtful; see the notes after them.", "structure": {"cell": {"a": 14.239, "b": 10.538, "c": 5.892, "beta": 87.05}, "sites": [["Ag", "4g", 0, 0.1762, 0], ["Ag", "4h", 0, 0.3508, 0.5], ["Cr", "8j", 0.2478, 0.1585, 0.7515], ["V", "4i", 0.2445, 0, 0.2914], ["S", "4i", 0.1441, 0, 0.6049], ["S", "4i", 0.3367, 0, 0.9172], ["S", "8j", 0.1594, 0.1702, 0.1047], ["S", "8j", 0.1586, 0.3338, 0.5971]], "relaxed_in": "r²SCAN", "starting_structure": "a calculated one from the Alexandria database"}, "values": {"curie_temperature_K": null, "mean_field_temperature_K": null, "curie_weiss_temperature_K": 166, "model_keeps_the_order": false, "magnon_bandwidth_meV": null, "mean_spins_with_what_they_induce_μB": {"Cr": 2.88, "V": 1.24}, "chief_couplings": [{"pair": "Cr–V", "distance_Å": 3.19, "neighbours": 1, "J_meV": 20.0}, {"pair": "Cr–V", "distance_Å": 3.59, "neighbours": 1, "J_meV": 5.8}, {"pair": "Cr–V", "distance_Å": 3.61, "neighbours": 1, "J_meV": 12.2}, {"pair": "Cr–V", "distance_Å": 6.69, "neighbours": 1, "J_meV": 3.1}, {"pair": "Cr–V", "distance_Å": 7.41, "neighbours": 1, "J_meV": -0.6}, {"pair": "Cr–Cr", "distance_Å": 3.34, "neighbours": 1, "J_meV": 3.1}, {"pair": "Cr–Cr", "distance_Å": 3.51, "neighbours": 1, "J_meV": 4.7}, {"pair": "Cr–Cr", "distance_Å": 3.53, "neighbours": 1, "J_meV": 4.9}]}, "ground_state": {"method": "r²SCAN", "program": "dft", "energy_above_hull_meV_per_atom": 46, "magnetic_order": "ferromagnetic", "kind_of_order_is_decided_in_this_method": false}, "notes_on_the_results": {"notes": ["In this calculation it is an insulator.", "All of one atom's couplings add up to: Cr +51.9, V +81.7 meV. The model fades them out between 7 and 14 Å, and each sum is of the faded ones, though the chief couplings are given whole.", "Cooled in UppASD, the model ends in another collinear order, 1.9 meV per spin below this order. That gain is 5.9% of the cooled state's energy. In that state the Cr–V pairs at 7.41 Å that are parallel in this order have a mean cosine of −1.00, and the V–V pairs at 7.80 Å that are parallel in this order have a mean cosine of −1.00.", "In a classical Monte Carlo (UppASD) the cooled state orders at 153 K, against 262 K in mean field. Since that state isn't the collinear order that was calculated, neither of its temperatures is given as a value.", "The response is on a k-mesh of 45 points, with a smearing of 0.05 eV.", "With the same couplings, quantum spins that all had one S would have mean-field and Curie–Weiss temperatures (S + 1)/S times as large as these classical ones. But the model's moments differ in size, and if the real spins do too, no such factor holds.", "For Cr, Mn, Fe and Ni, r²SCAN's couplings are usually too strong (judging by Alaei et al., arXiv:2504.15764). Classical spins order too low, which partly hides that in the temperature.", "The remaining notes are on the crystal's structure and ground state.", "The crystal's relaxation began in space group C2/m with 11 atoms in the primitive cell, and didn't keep that symmetry.", "The magnetic order is undecided, since an order that lay near or below parallel spins in rougher runs has no final run on this structure.", "Without a U, the gap in r²SCAN of a compound with moments on an open d shell can be several times too narrow."]}, "run_times": {"this_property": ["r²SCAN single point (44 atoms, 24 k-points, spin-polarised, light settings): 14 s on 16 vCPUs (AMD EPYC).", "r²SCAN single point with exchange couplings (44 atoms, 45 k-points, spin-polarised): 20 min on 16 vCPUs (Intel Xeon).", "UppASD, classical Heisenberg Monte Carlo temperature scan with the model's ground state (12 spins and 880 couplings per cell, supercells of some thousands of spins): 2.8 min on 2 vCPUs (AMD EPYC).", "Together these used 5.4 vCPU-hours."]}}